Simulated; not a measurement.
{"fragment": "TaH2Cp", "formula": "TaC5H7", "abbreviations": {"Cp": "cyclopentadienyl, C5H5"}, "face": "ε-TaN(10-11)", "about": "Part of a network of reactions for the thermal atomic layer deposition of TaN on itself. The slab was cut from the crystal at rev-vdW-DF2's lattice (a = 5.210, c = 2.913 Å), and is 9.2 Å thick, with its lowest 58% of atoms held and N outermost. In rev-vdW-DF2 it had the lowest surface energy of 12 endings with the film's own formula, of 4 low-index faces that aren't polar, each in its smallest cell. In rev-vdW-DF2's tests of this slab with Cl, CO and an adatom, a finer k-mesh than the energies' moved an energy of adsorption by up to 0.02 eV (0.7%), a wider cell (where the site was the same) by 0.006 eV (0.3%), and more held layers by 0.03 eV (1.1%), where the percentages are of those energies' mean size. Vibrations are taken on a rigid slab, so by the reduced mass the stretch of a bond to one of its N, other than H's, can be a quarter or more too low. The film is taken to be this form of the crystal, though it may grow in another, or be amorphous.", "method": "Plane-wave PAW DFT. rev-vdW-DF2 made the structures and vibrations, from starts that learned potentials proposed, and r²SCAN+rVV10, optB88-vdW and RPBE are single points on those structures. optB88-vdW is close kin to rev-vdW-DF2, so their agreement shows little, and RPBE has no dispersion, so it binds large fragments too weakly. A star marks what is adsorbed. Each fragment is alone in its cell on a clean face, where a film that grows is crowded and rough. Energies are electronic, with no zero-point energy unless they say so. The slab is Ta48N48, with its lowest 56 atoms held, in a cell of 1.12 nm² by 25 Å, with a dipole correction. Its k-mesh is 2×2 shifted for structures and 3×3 shifted for energies, which are extrapolated from a Gaussian smearing of 0.2 eV. Each energy had a search for lower electronic states. rev-vdW-DF2's also tested for a magnet, and the other methods have spin only where it found one. Free molecules and solids were relaxed in rev-vdW-DF2 too, in cells and meshes of their own, and each method has one cutoff for them and the slab. Atoms count as bonded within 1.22 times the sum of their covalent radii plus 0.1 Å, and hollows of different stacking aren't told apart. Wavenumbers are with the slab held still, so by the reduced mass the stretch of a bond to one of its atoms is too low, by up to about half where that atom is much the lighter.", "search": "The learned potential PET-MAD relaxed 112 starts, which were made by docking it at random sites. It then tried 96 changes to the lowest. Another learned potential relaxed 144 more starts. DFT relaxed 5 of the proposed structures.", "known_errors": ["Against 9 binding energies of H, O and small molecules on Ru, Rh and Ir, derived from measurements, the mean absolute error was 0.33 eV (29% of the mean size) in rev-vdW-DF2, 0.49 (43%) in r²SCAN+rVV10, 0.33 (29%) in optB88-vdW and 0.29 (25%) in RPBE. In rev-vdW-DF2, all of them were too strong. RPBE's error is mostly that of NH₃ and two alkanes, which it binds too weakly or not at all. In rev-vdW-DF2, 7 differences between them of over 0.2 eV (0.61 on average) were 25% off, and 100% had the right sign. So rev-vdW-DF2 missed our pass mark (0.2 eV and 25%, with differences under 50% off and 85% right in sign). Trends between faces are barely tested. No measured case had a halogen, a precursor or a large ligand, or was on Mo or a compound.", "In all 26 whole reactions that were checked against tabulated enthalpies (of metal halides, carbonyls and RuO₄), all four methods put the way from the gaseous precursor to the film too far uphill, by a mean 1.6 to 1.9 eV a molecule (47% to 57% of the mean size). Their spread doesn't show this error, and how it's shared among the steps is unknown.", "A random 75 early fragments were searched again, about three times as hard and from another seed. In rev-vdW-DF2 that found a state over 0.1 eV lower (3% of a mean formation energy) in 6 of them, by at most 0.8 eV. The larger ones among them had had about 50 to 65 starts on PET-MAD, where later ones have 112."], "first_starts_that_became_something_else_on_PET-MAD": {"TaH(Cp)* + H*": 18, "TaH3(cyclo[CCHCHCHCH])*": 3, "TaH(CpH)*": 2, "TaH3(cyclo[CCCHCHCH])* + H*": 1, "others": 1}, "formation_energy_eV": {"reaction": "Ta(solid) + 5 CH4(g) → TaH2(Cp)* + 6.5 H2(g)", "rev-vdW-DF2": 2.11, "r²SCAN+rVV10": 2.49, "optB88-vdW": 2.04, "RPBE": 3.71, "range": "1.67 eV, 65% of their mean size (0.45 eV without RPBE)", "signs": "agree"}, "in_rev-vdW-DF2": {"bonded": "Ta to 2 N and 4 Ta; H to 1 Ta (×2)", "bonds_to_the_slab_Å": {"Ta1–N(s)": [2.12, 2.13], "Ta1–Ta(s)": [2.89, 3.01, 3.22, 3.26], "H12–Ta(s)": [1.9], "H13–Ta(s)": [1.95]}, "own_bonds_Å": {"Ta1–C2": 2.42, "Ta1–C4": 2.41, "C2–C4": 1.43, "Ta1–C6": 2.43, "C4–C6": 1.42, "Ta1–C8": 2.43, "C6–C8": 1.42, "Ta1–C10": 2.42, "C2–C10": 1.42, "C8–C10": 1.43, "Ta1–H12": 1.85, "Ta1–H13": 1.89}, "bader_charge_e": 0.31, "bader_charges_e": {"Ta1": 1.68, "C2": -0.13, "C4": -0.16, "C6": -0.12, "C8": -0.16, "C10": -0.13}, "work_function_eV": {"clean": 4.28, "with_it": 3.81}, "d_band_centre_of_the_bonded_atoms_when_clean_eV": 0.95, "largest_move_of_a_slab_atom_Å": 0.15, "wavenumbers_cm-1": "45 51 82 126 145 161 294 310 320 489 593 595 628 777 781 818 830 831 880 891 998 1005 1053 1056 1112 1248 1260 1320 1352 1359 1417 1422 1480 1639 3140 3144 3154 3157 3166", "poses_and_their_eV_above_it_on_the_structures_mesh": [["Ta to 2 N and 4 Ta; H to 1 Ta (×2)", 0.0], ["Ta to 2 N and 4 Ta; H to 1 Ta; H to 2 Ta", 0.3], ["Ta to 2 N and 4 Ta; H to 2 Ta; H to 1 Ta", 0.3]], "structure_Å": "Ta1 0.00 0.00 1.10; C2 0.72 0.21 3.40; H3 1.72 0.57 3.61; C4 0.34 -1.15 3.19; H5 1.00 -2.01 3.24; C6 -1.06 -1.17 2.95; H7 -1.65 -2.06 2.74; C8 -1.55 0.16 2.97; H9 -2.58 0.47 2.81; C10 -0.44 1.02 3.25; H11 -0.48 2.10 3.33; H12 1.84 0.16 1.25; H13 0.24 1.87 1.04; Ta(s) -1.62 0.05 -1.30; Ta(s) 0.37 -2.58 -0.86; Ta(s) 0.35 2.59 -0.77; N(s) 0.44 0.53 -0.90; Ta(s) 2.55 -0.03 -0.50; N(s) -1.13 -1.50 0.09"}, "run_times": ["a search for a fragment's poses with the learned potential PET-MAD (109 atoms): 1,049 s on 16 vCPUs (Intel Xeon).", "relaxations with a learned potential, and not DFT (109 atoms): 24 s on one shared H100.", "rev-vdW-DF2 relaxation of a slab, 6 runs (96 to 109 atoms): 72 to 1,132 s each on 16 vCPUs (AMD EPYC, Intel Xeon).", "rev-vdW-DF2 single point on a slab, with a search for lower electronic states, 3 runs (96 to 109 atoms): 51 to 1,028 s each on 16 vCPUs (Intel Xeon).", "r²SCAN+rVV10 single point on a slab, with a search for lower electronic states, 2 runs (96 to 109 atoms): 514 to 542 s each on 16 vCPUs (Intel Xeon).", "optB88-vdW single point on a slab, with a search for lower electronic states, 2 runs (96 to 109 atoms): 78 to 106 s each on 16 vCPUs (AMD EPYC).", "RPBE single point on a slab, with a search for lower electronic states, 2 runs (96 to 109 atoms): 153 to 168 s each on 16 vCPUs (Intel Xeon).", "rev-vdW-DF2 force constants of an adsorbate by finite differences in the DFT code, 3 runs (109 atoms): 1,022 to 1,520 s each on 16 vCPUs (AMD EPYC, Intel Xeon)."]}